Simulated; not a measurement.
{"formula": "Tl2Sn3Se6", "space_group": "C2/m", "property": "Mössbauer parameters", "of": {"nucleus": "119Sn"}, "method": {"name": "r²SCAN+rVV10", "program": "dft", "known_error": "In our tests its isomer shifts missed 27 measured ones by 0.12 mm/s on average, and its splittings were typically a quarter off, and too large for tin(II)."}, "notes": ["The parameters are for atoms at rest. Velocities are for the γ ray of 23.87 keV. The splitting has the sign of eQVzz, for the excited level's tabulated quadrupole moment Q of −132 mb (Stone, IAEA, INDC(NDS)-0833, 2021). A site's number counts its element's sites in the structure's order.", "The isomer shift is against CaSnO₃ or SnO₂, from the density at the nucleus by a straight line that is fitted to the measured shifts of 27 sites. How well it ranks similar crystals hasn't been tested.", "Spin–orbit coupling is left out, which can move the gradients at and beside Tl and Sn. In our tests it moved some heavy elements' by next to nothing, and Bi's in Bi₂Se₃ by over half."], "values": {"sites": {"Sn1": {"isomer_shift_mm_per_s": 1.95, "quadrupole_splitting_mm_per_s": -0.08, "Vzz_1e21_V_per_m2": 0.94, "asymmetry": 0.43, "Vzz_axis": "along c"}, "Sn2": {"isomer_shift_mm_per_s": 2.49, "quadrupole_splitting_mm_per_s": 0.15, "Vzz_1e21_V_per_m2": -1.64, "asymmetry": 0.65, "Vzz_axis": "at 14° to its shortest bond (to Se)"}}, "mean_isomer_shift_mm_per_s": 2.31}, "structure": {"cell": {"a": 6.808, "b": 11.975, "c": 8.038, "beta": 107.55}, "sites": [["Tl", "4g", 0, 0.1675, 0], ["Sn", "2c", 0, 0, 0.5], ["Sn", "4h", 0, 0.3314, 0.5], ["Se", "4i", 0.2592, 0, 0.2903], ["Se", "8j", 0.2406, 0.1609, 0.7102]], "relaxed_in": "r²SCAN+rVV10", "starting_structure": "a calculated one from the Alexandria database"}, "ground_state": {"method": "r²SCAN+rVV10", "program": "dft", "energy_above_hull_meV_per_atom": 43, "magnetic_order": "none"}, "notes_on_the_results": {"notes": ["By Löwdin's projections, Sn1's valence shell holds 1.41 s and 2.01 p electrons, of which the p orbital along the axis of Vzz holds 0.66 electrons, and the two across it 0.67 each on average; Sn2's valence shell holds 1.55 s and 1.94 p electrons, of which the p orbital along the axis of Vzz holds 0.65 electrons, and the two across it 0.64 each on average. These counts move charge from anions to cations, so they compare only between sites with like neighbours, and to about 0.03 electron. In our tests an imbalance of under 0.2 electron followed the gradient poorly. In a few test crystals an s electron was worth about +3.6 mm/s of shift, and a p electron −0.4."]}, "run_times": {"this_property": ["r²SCAN+rVV10 single point with electric field gradients, 2 runs (11 atoms): 30 s (360 k-points) and 47 s (640 k-points) on 16 vCPUs (Intel Xeon).", "r²SCAN+rVV10 single point (11 atoms, 360 k-points): 33 s on 16 vCPUs (Intel Xeon).", "Together these used 29 vCPU-minutes."]}}